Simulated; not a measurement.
{"formula": "RhSi", "space_group": "P2_13", "property": "Seebeck coefficient against doping and temperature", "of": {"carriers": "electrons"}, "method": {"name": "Boltzmann equation at a constant relaxation time, on HSE06's bands with spin–orbit coupling, as our own script fitted them to its levels and r²SCAN's", "program": "The DFT code and BoltzTraP2 26.3.1", "known_error": "In our tests on five undoped semimetals at 300 K, it had the wrong sign in two, and missed the measured coefficients by 8 to 79 μV/K, while it gave another, Fe₂VAl, a false gap of about 1 eV. In later tests with the DFT code on ScAs and WSi₂, whose bands overlap by over 1 eV, it had the right signs, and missed their small coefficients by up to 7 μV/K. Our only test on a doped crystal whose bands overlap by over 0.1 eV in r²SCAN was Cu₃SbSe₄, which is really a semiconductor, and there it missed measured coefficients by up to 370 μV/K."}, "notes": ["BoltzTraP2 interpolated the bands from 698 k-points that symmetry leaves distinct, and misses further points near the edges by about 3 meV.", "Each mass is that of one parabolic band with as many electrons and the same conductivity or Seebeck coefficient. Those are of the electrons alone, and count the undoped crystal's own among them.", "While one sign of carrier conducts, the coefficient depends on how the relaxation time changes with energy, and not on its length. The second set of values has scattering in proportion to the density of states, which in doped crystals missed measurements by more, nearly always falling short, and sometimes had the wrong sign. Among undoped semimetals it had the measured sign in CoSi, NbP, NbAs, TaAs and ScAs, but on r²SCAN's bands not in Fe₂VAl.", "Doping only moves the Fermi level in the static crystal's bands, which is crude at 10²¹ per cm³. Phonon drag and polarons are left out, and whether the crystal can be so doped or so heated isn't calculated.", "The remaining notes are on the crystal's structure and ground state.", "A real form can lie above another if it is made at high pressure or temperature. DFT can also misrank two forms, as r²SCAN puts rutile above anatase, and hcp Co above bcc."], "caution": "Some of these results are doubtful; see the notes after them.", "values": {"net_doping_per_cm3": [1e+18, 1e+19, 1e+20, 1e+21], "seebeck_coefficient_microvolt_per_K": {"300 K": [9, 9, 6, -20], "600 K": [15, 15, 9, -36], "900 K": [17, 17, 10, -44]}, "seebeck_coefficient_with_scattering_by_density_of_states_microvolt_per_K": {"300 K": [-38, -39, -51, -2], "600 K": [-68, -69, -70, -14], "900 K": [-69, -69, -67, -25]}, "conductivity_over_relaxation_time_1e18_per_ohm_m_s": {"300 K": [42, 41, 41, 61], "600 K": [45, 45, 45, 61], "900 K": [52, 52, 51, 64]}, "undoped_seebeck_coefficient_microvolt_per_K": {"300 K": 9, "600 K": 15, "900 K": 17}, "undoped_seebeck_coefficient_with_scattering_by_density_of_states_microvolt_per_K": {"300 K": -37, "600 K": -68, "900 K": -69}, "undoped_conductivity_over_relaxation_time_1e18_per_ohm_m_s": {"300 K": 42, "600 K": 45, "900 K": 52}, "undoped_carriers_of_each_sign_per_cm3": {"300 K": 4e+20, "600 K": 4.5e+20, "900 K": 5.3e+20}, "fermi_level_above_the_conduction_band_bottom_eV": {"300 K": [0.52, 0.52, 0.53, 0.74], "600 K": [0.53, 0.53, 0.54, 0.74], "900 K": [0.55, 0.55, 0.57, 0.74]}, "conductivity_mass_in_electron_masses": {"300 K": [0.37, 0.37, 0.38, 0.47], "600 K": [0.39, 0.39, 0.39, 0.47], "900 K": [0.41, 0.41, 0.42, 0.48]}, "seebeck_mass_in_electron_masses": {"300 K": [0.47, 0.47, 0.48, 0.66], "600 K": [0.49, 0.49, 0.5, 0.66], "900 K": [0.53, 0.53, 0.54, 0.68]}, "highest_power_factor_over_relaxation_time_1e10_W_per_m_K2_s": {"300 K": 2.3, "600 K": 7.8, "900 K": 13}, "doping_at_that_power_factor_per_cm3": {"300 K": 1e+21, "600 K": 1e+21, "900 K": 1e+21}, "seebeck_coefficient_at_that_power_factor_microvolt_per_K": {"300 K": -20, "600 K": -36, "900 K": -44}, "overlap_of_these_bands_eV": 0.63}, "structure": {"cell": {"a": 4.682}, "sites": [["Rh", "4a", 0.0974, 0.0974, 0.0974], ["Si", "4a", 0.408, 0.408, 0.408]], "relaxed_in": "r²SCAN", "starting_structure": "a calculated one from the Materials Project"}, "ground_state": {"method": "r²SCAN", "program": "dft", "energy_above_hull_meV_per_atom": 39, "magnetic_order": "none"}, "notes_on_the_results": {"notes": ["The bands are r²SCAN's, corrected by a fit to HSE06's own levels at 74 k-points. Near the edges the fit misses a point that is left out of it by about 15 meV, on average.", "The bands have an overlap of 0.63 eV, against an overlap of 0.56 eV in r²SCAN with spin–orbit coupling. A narrow gap or an overlap can change much with the method, and these results with it. HSE06 was made self-consistent on a thin k-mesh, which can widen a narrow gap by about 0.05 eV.", "Within 0.3 eV of their bottom, the conduction bands have minima at R (one valley, shared by 2 bands). Near the valence band's top the fit misses one of HSE06's own levels by 39 meV. Valleys with a barrier of under 15 meV between them count as one.", "If the real crystal has a gap, even HSE06 may leave it too narrow or closed, since the structure was relaxed without one, which can move the bonds that set it.", "The undoped crystal's own electrons and holes change the coefficient by 10 μV/K or more up to 10²⁰ per cm³ at 300 K, up to 10²⁰ at 600 K and up to 10²¹ at 900 K, and the second set's often at heavier doping and lower temperature too. Those values, of which some even have their sign reversed, hang on the overlap, and on giving electrons and holes the same relaxation time.", "The undoped values hang on the overlap, and the coefficient above all on the assumption that electrons and holes have the same relaxation time. At 300, 600 and 900 K the two sets disagree even in its sign, so the bands alone don't settle it.", "The highest power factor is sought among the dopings of 10¹⁷ to 10²¹ per cm³ that give the coefficient the carriers' own sign, and leave the Fermi level within 0.5 eV of the overlap. At 300, 600 and 900 K it is still rising at one of those limits. At 300, 600 and 900 K its coefficient is under 100 μV/K in size, so the carriers' own conduction of heat would leave a poor thermoelectric.", "The remaining notes are on the crystal's structure and ground state.", "The crystal lies 39 meV per atom above another structure of this formula, one from the Materials Project in space group Pnma."]}, "run_times": {"this_property": ["r²SCAN+SOC single point with band energies, 11 runs (8 atoms, 500 k-points): from 9 s (bands at 11 k-points) to 42 s (bands at 126 k-points) on 16 vCPUs (Intel Xeon), summing to 4.0 min.", "Gaussian-process model of a hybrid's correction to the bands, 4 runs: 3 to 4 s each on 4 vCPUs (AMD EPYC), summing to 14 s.", "HSE06+SOC single point with band energies, 3 runs (8 atoms, 32 k-points, light settings): from 85 s (bands at 20 k-points) to 2.0 min (bands at 28 k-points) on 16 vCPUs (Intel Xeon), summing to 5.0 min.", "BoltzTraP2, band interpolation and Boltzmann transport (8 atoms, 18 bands, 698 irreducible k-points): 29 s on 4 vCPUs (AMD EPYC).", "BoltzTraP2, band interpolation and search for valleys (8 atoms, 18 bands, 698 irreducible k-points): 30 s on 4 vCPUs (AMD EPYC).", "Together these used 2.5 vCPU-hours."]}}